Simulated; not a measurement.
{"step": "RhH* + H* → Rh* + H2*", "face": "RhAl(110)", "about": "Part of a network of reactions for the thermal atomic layer deposition of RhAl on itself. The slab was cut from the crystal at rev-vdW-DF2's lattice (a = 2.990 Å), and is 6.4 Å thick, with its lowest 50% of atoms held and Al and Rh outermost. In rev-vdW-DF2 it had the lowest surface energy of 8 endings of 5 low-index faces that aren't polar, each in its smallest cell, at chemical potentials midway between those of the film's equilibria with its two neighbouring solids. In rev-vdW-DF2's tests of this slab with Cl, CO and an adatom, a finer k-mesh than the energies' moved an energy of adsorption by up to 0.04 eV (2.3%), a wider cell (where the site was the same) by 0.009 eV (0.5%), and more held layers by 0.06 eV (3.7%), where the percentages are of those energies' mean size.", "method": "Plane-wave PAW DFT in our DFT code. rev-vdW-DF2 made the structures and vibrations, from starts that learned potentials proposed, and r²SCAN+rVV10, optB88-vdW and RPBE are single points on those structures. optB88-vdW is close kin to rev-vdW-DF2, so their agreement shows little, and RPBE has no dispersion, so it binds large fragments too weakly. A star marks what is adsorbed. Each fragment is alone in its cell on a clean face, where a film that grows is crowded and rough. Energies are electronic, with no zero-point energy unless they say so. The slab is Al32Rh32, with its lowest 32 atoms held, in a cell of 1.01 nm² by 25 Å, with a dipole correction. Its k-mesh is 2×2 shifted for structures and 3×3 for energies, which are extrapolated from a Gaussian smearing of 0.2 eV. Each energy had a search for lower electronic states. rev-vdW-DF2's also tested for a magnet, and the other methods have spin only where it found one. Wavenumbers are with the slab held still, so by the reduced mass the stretch of a bond to one of its atoms is too low, by up to about half where that atom is much the lighter. Reactants and products are each at their lowest found, and apart, from runs that aren't among those timed here. For a metal complex that any cycle doses, a whole silane, H2, O2, O3 and N2O, that is only among the forms in which it lands from the gas. Atoms count as bonded within 1.22 times the sum of their covalent radii plus 0.1 Å, and hollows of different stacking aren't told apart.", "search": "The learned potential PET-MAD began 36 scans and 80 guesses with the bonds half made, and refined the lowest. Another learned potential climbed from 32 copies of the lowest tops. DFT tried 2 of the lowest paths, and a lower one may exist. Moves between sites and conformers are taken to be faster than the step. One calculator jumped between all these structures, which is the likely cause of any warning on its trajectory's energy.", "known_errors": ["Against 15 barriers of small molecules on Ru, Rh, Ir and NiAl, derived from measurements (three are those of functionals that match molecular beams, one of them RPBE), the mean absolute error was 0.41 eV (46% of the mean size) in rev-vdW-DF2, 0.50 (55%) in r²SCAN+rVV10, 0.35 (39%) in optB88-vdW and 0.16 (18%) in RPBE. On average rev-vdW-DF2 put the 7 from the gas 0.56 eV (77%) too low, the 5 splittings on the surface 0.29 eV (31%) too low and the 3 recombinations 0.28 eV (22%) too high. In rev-vdW-DF2, 29 differences between them of over 0.2 eV (0.87 on average) were 58% off, and 86% had the right sign. So rev-vdW-DF2 missed our pass mark (0.2 eV and 25%, with differences under 50% off and 85% right in sign). RPBE met it. Trends between faces are barely tested. No measured case had a halogen, a precursor or a large ligand, or was on Mo or a silicide.", "In all 26 whole reactions that were checked against tabulated enthalpies (of metal halides, carbonyls and RuO₄), all four methods put the way from the gaseous precursor to the film too far uphill, by a mean 1.6 to 1.9 eV a molecule (47% to 57% of the mean size). Their spread doesn't show this error, and how it's shared among the steps is unknown.", "A random 162 steps were searched again on PET-MAD alone, about three times as hard and from another seed. In rev-vdW-DF2 its top was over 0.1 eV lower (about 14% of a typical barrier) in 24, and that much higher in 11. Only 10 of the lower ones were converged saddles that lead to the products, and those were at most 0.5 eV lower.", "As a test of the program alone, VASP made r²SCAN+rVV10 single points on the same structures for 1099 steps of smaller fragments without spin. Its barriers differed from our DFT code's by a mean 0.004 eV (0.6% of their mean size), and by at most 0.03."], "outcome": "On the lowest proposed path DFT couldn't converge this step's saddle, so the barrier is only an estimate, which may be too high or too low. The top is no stationary point: DFT relaxed it with its reacting coordinates held where PET-MAD's path was highest, and with springs on any other bond within the adsorbate that was about to part. ", "reaction_energy_eV": {"rev-vdW-DF2": 0.48, "r²SCAN+rVV10": 0.46, "optB88-vdW": 0.47, "RPBE": 0.42, "range": "0.06 eV, 13% of their mean size (0.02 eV without RPBE)", "signs": "agree"}, "in_rev-vdW-DF2": {"apart": {"RhH*": "Rh to 2 Al and 2 Rh; H to 1 Rh", "H*": "H to 1 Al and 2 Rh", "Rh*": "Rh to 2 Al and 2 Rh", "H2*": "H to 1 Rh (×2)"}, "at_the_top": {"bonds_to_the_slab_Å": {"Rh1–Al(s)": [2.32, 2.32], "Rh1–Rh(s)": [2.77, 2.79], "H2–Rh(s)": [1.81], "H2–Al(s)": [1.96, 1.96], "H3–Rh(s)": [1.81], "H3–Al(s)": [1.98, 1.98]}, "bader_charge_e": -1.62, "bader_charges_e": {"Rh1": -1.01, "H2": -0.3, "H3": -0.31}, "work_function_eV": {"clean": 5.05, "with_it": 4.79}, "d_band_centre_of_the_bonded_atoms_when_clean_eV": -1.61, "largest_move_of_a_slab_atom_Å": 0.16, "wavenumbers_cm-1": "68 140 185 418 657 660 704 957 1122"}}, "run_times": ["a search for a fragment's poses with the learned potential PET-MAD (66 atoms): 74 s on 16 vCPUs (AMD EPYC).", "a search for a step's saddles with the learned potential PET-MAD (67 atoms): 1,849 s on 16 vCPUs (AMD EPYC).", "rev-vdW-DF2 search for a saddle and its ends in our DFT code, with the learned potential PET-MAD choosing the steps, 2 runs (67 atoms): 844 to 3,908 s each on 16 vCPUs (AMD EPYC, Intel Xeon).", "rev-vdW-DF2 relaxation of a slab in our DFT code (64 atoms): 21 s on 16 vCPUs (AMD EPYC).", "rev-vdW-DF2 single point on a slab in our DFT code, with a search for lower electronic states, 3 runs (64 to 67 atoms): 12 to 237 s each on 16 vCPUs (AMD EPYC).", "r²SCAN+rVV10 single point on a slab in our DFT code, with a search for lower electronic states, 2 runs (64 to 67 atoms): 72 to 119 s each on 16 vCPUs (AMD EPYC).", "optB88-vdW single point on a slab in our DFT code, with a search for lower electronic states, 2 runs (64 to 67 atoms): 21 to 34 s each on 16 vCPUs (AMD EPYC).", "RPBE single point on a slab in our DFT code, with a search for lower electronic states, 2 runs (64 to 67 atoms): 18 to 46 s each on 16 vCPUs (AMD EPYC).", "searches for saddles and their ends with a learned potential, and not DFT (67 atoms): 14 s on one shared H100.", "rev-vdW-DF2 force constants of an adsorbate by finite differences in our DFT code (67 atoms): 196 s on 16 vCPUs (Intel Xeon)."]}